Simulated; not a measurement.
{"formula": "ZrTiAl", "space_group": "Cmcm", "property": "relaxed structure and formation energy", "method": {"name": "r²SCAN", "program": "dft", "known_error": "On alloys and other crystals with few anions or none in our tests, it missed measured formation enthalpies by 0.05 eV per atom and volumes by 1.5% on average. Its competing phases and elements may have used any of our builds. Put on one zero, their energies agreed within 0.13 meV per atom in nine of ten, but about one magnetic run in fifty ended in another state."}, "notes": ["A learned potential took the relaxation's first steps, and DFT finished it. No distortion of lower symmetry was looked for, except any that an order of spins or orbitals brings, so the crystal may be unstable against one.", "The hull is built from a list of measured and predicted phases of these elements, in the same method. Most of those were relaxed by a learned potential and then loosely by DFT, which in a few left the potential's cell as it was.", "In our tests the cohesive energies of 22 transition metals missed by 0.4 eV per atom on average, and a compound carries its elements' errors in proportion.", "The states at the Fermi level are averaged over about 0.1 eV.", "The formation energy is relative to ω-Zr (lower in r²SCAN than its usual form), ω-Ti (lower in r²SCAN than its usual form) and fcc Al."], "caution": "Some of these results are doubtful; see the notes after them.", "structure": {"cell": {"a": 3.822, "b": 13.583, "c": 4.323}, "sites": [["Zr", "4c", 0, 0.0819, 0.25], ["Ti", "4c", 0, 0.7518, 0.25], ["Al", "4c", 0, 0.4018, 0.25]], "relaxed_in": "r²SCAN", "before_relaxation": {"source": "a calculated one from the Alexandria database", "space_group": "Cmcm", "cell": {"a": 3.877, "b": 13.468, "c": 4.303}, "sites": [["Zr", "4c", 0, 0.0828, 0.25], ["Ti", "4c", 0, 0.752, 0.25], ["Al", "4c", 0, 0.4022, 0.25]]}}, "values": {"formation_energy_eV_per_atom": -0.34, "energy_above_hull_meV_per_atom": 57, "cohesive_energy_eV_per_atom": 5.0, "band_gap_eV": 0.0, "states_at_fermi_level_per_eV_per_atom": 0.68, "unenhanced_sommerfeld_coefficient_mJ_per_K2_per_mol_of_atoms": 1.61, "density_g_per_cm3": 4.92, "volume_Å3_per_atom": 18.7, "magnetic_order": "antiferromagnetic", "kind_of_order_is_decided_in_this_method": true, "net_moment_μB_per_formula_unit": 0.0, "dimensions_of_bonding": 3, "is_polar": false, "nearest_neighbours_Å": {"Ti–Al": 2.79, "Zr–Al": 2.89}, "neighbours": {"Zr": "6 Al (4 at 2.89 and 2 at 3.10 Å), 4 Ti (2 at 3.00 and 2 at 3.13 Å) and 2 Zr at 3.10 Å [cuboctahedron]", "Ti": "4 Al (2 at 2.79 and 2 at 3.00 Å), 4 Ti at 2.89 Å and 4 Zr (2 at 3.00 and 2 at 3.13 Å) [cuboctahedron]", "Al": "4 Ti (2 at 2.79 and 2 at 3.00 Å) and 6 Zr (4 at 2.89 and 2 at 3.10 Å)"}, "shortest_distances_of_other_pairs_Å": {"Al–Al": 3.43}, "lowest_mixture_of_other_formulas": [{"formula": "Zr4Al3", "space_group": "P6/mmm", "share_of_atoms": 0.467, "formation_energy_eV_per_atom": -0.512, "structure_is_from": "the Materials Project"}, {"formula": "Ti3Al", "space_group": "P6_3/mmc", "share_of_atoms": 0.444, "formation_energy_eV_per_atom": -0.296, "structure_is_from": "the Materials Project"}, {"formula": "Zr3Al", "space_group": "Pm-3m", "share_of_atoms": 0.089, "formation_energy_eV_per_atom": -0.309, "structure_is_from": "the Materials Project"}], "energy_above_that_mixture_meV_per_atom": 57}, "notes_on_the_results": {"notes": ["Another structure of this formula, one from Alexandria in space group P6_3/mmc, lies 22 meV per atom below the crystal. That structure has a formation energy of −0.363 eV per atom and 18.6 Å³ per atom, and is listed with 6 atoms in its primitive cell. On its own mesh of k-points, that structure's gap is zero in r²SCAN.", "DFT often gives a metal weak moments that the real one lacks, so this one's may not be real.", "In its magnetic order, a distortion shifts atoms by up to 0.01 Å, which is averaged out in the structure that is given."]}, "run_times": {"relaxation_and_ground_state": ["The learned potential PET-MAD, first guess at the structure, which DFT may not use (6 atoms): 11 s on 4 vCPUs (AMD EPYC).", "r²SCAN single point, 8 runs (6 atoms): from 9 s (400 k-points, light settings) to 85 s (400 k-points, spin-polarised, light settings) on 4 vCPUs (Intel Xeon), summing to 3.8 min.", "r²SCAN single point, 12 runs (spin-polarised): from 11 s (12 atoms, 200 k-points, light settings) to 39 s (12 atoms, 225 k-points, light settings) on 16 vCPUs (Intel Xeon), summing to 5.0 min.", "r²SCAN relaxation, 6 runs: from 13 s (6 atoms, 400 k-points, spin-polarised, 6 steps) to 35 s (12 atoms, 480 k-points, spin-polarised, 6 steps) on 16 vCPUs (Intel Xeon), summing to 2.4 min.", "r²SCAN single point with band energies (12 atoms, 480 k-points, bands at 311 k-points, spin-polarised): 51 s on 16 vCPUs (Intel Xeon).", "Together these used 2.5 vCPU-hours."]}}